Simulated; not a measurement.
{"title": "Selective deposition: Ru(tmm)(CO)₃ [tricarbonyl(trimethylenemethane)ruthenium] on a layer of the inhibitor SiMe₃(NMe₂) [(dimethylamino)trimethylsilane] on bare Rh(111)", "layer": {"each_molecule_binds_by": "SiMe₃(NMe₂) → SiC₅H₁₄N* + ½ H₂", "molecules_in_the_full_cell": 2, "molecules_per_nm2": 2.0, "note": "The layer is taken as given here, whether or not it would form and last at a process's temperature."}, "notation": "A star marks what is bound to the surface, and an inhibitor's group is written as its formula in square brackets.", "series": [{"series": "Selective deposition: Ru(tmm)(CO)₃ [tricarbonyl(trimethylenemethane)ruthenium] on a layer of SiMe₃(NMe₂) [(dimethylamino)trimethylsilane] on each surface", "what_changes": "the surface"}, {"series": "Selective deposition: each precursor on a layer of SiMe₃(NMe₂) [(dimethylamino)trimethylsilane] on bare Rh(111)", "what_changes": "the precursor"}, {"series": "Selective deposition: Ru(tmm)(CO)₃ [tricarbonyl(trimethylenemethane)ruthenium] on a layer of each inhibitor on bare Rh(111)", "what_changes": "the inhibitor"}], "method": {"slab": "The slab was cut from the bulk crystal, with 4 atomic layers. The lowest 2 are held at the bulk's places. Learned potentials proposed the layer's packing. For this record DFT relaxed all but the 32 held atoms of the slab's 106 (Rh₆₄Si₂C₁₀H₂₈N₂), in a periodic cell of 10.71 by 10.71 Å at 120° (0.99 nm²) that is 27.5 Å high. Those atoms and that height are the full layer's.", "dft": "Plane-wave PAW DFT, with a cutoff of 540 eV (around which the plane waves fade out), a 2×2 mesh of k-points shifted from Γ by 0.5 and 0.5 of a step, Gaussian smearing of 0.2 eV and a dipole correction. Each gas is one molecule in a box, at the same cutoff. Structures were converged on r²SCAN+rVV10's own forces, to 0.05 eV/Å, or at worst 0.1, unless a doubt says otherwise, by our optimiser, in which a learned potential only chooses the next point. Each energy is then a single point with a search for lower electronic states, magnetic ones included. That search keeps the slab's magnetic order. The values in optB88-vdW and rev-vdW-DF2 are such single points on r²SCAN+rVV10's structures, and not those methods' own minima or saddles.", "search": "The structures were proposed by the potential PET-MAD (PET-MAD-S 1.6, learned from r²SCAN without spin), with D3(BJ) added. For binding, the whole precursor was dropped on the layer from up to 32 starts, and the lowest were briefly annealed with the layer. A reaction's own start counts as bound too, unless the potential's way in to it has a hump that would hinder it. A lower start behind such a hump is noted, or listed as a reaction if it binds by over 1.8 eV. Each search's energies count from the lowest, in DFT, of a few forms of the layer alone, among them any lower one that it had itself made. These reactions were searched, unless a note says otherwise: the sort that is fastest on the clean face and up to two others, at the roomiest places that the layer leaves, and the likeliest of a few sorts of attack on the inhibitor. For each, the precursor was lowered into the layer from up to 32 starts, held with its bonds half made, and annealed. The lowest structures were climbed to saddles, or scanned along those bonds. Where the top was low, the precursor was also drawn back out by stages, to look for a higher point on its way in. DFT then converged the best path's top and its products, but didn't follow the path between them. A saddle has a negative curvature in DFT along the reacting bonds, and may have soft unstable motions besides. Where none was reached, the top is a structure that springs held, without the springs' energy, which can lie above or below the true saddle. Where the way in has a top too, the values are for the one whose free energy at 500 K is estimated to be higher, and each rate takes whichever is higher by its own method and temperature. A second learned potential also annealed some of the best structures, and its structure is used where DFT found that clearly lower. A lower pose or path, or another reaction altogether, may exist.", "states": "All of these are r²SCAN+rVV10's, unless a key names another method. An atom's number is its place in the cell, and a bonded neighbour is any atom within about 1.3 times the sum of the covalent radii, which at a saddle can be a mere contact. Energies count from the surface before the step, with any arriving gas far away. Atoms' moments are Hirshfeld's. The dipole is the whole cell's, and is positive where its positive end is on top. The room above a site is the mean distance to the inhibitors' nearest heavy atom from points 1.5, 3 and 4.5 Å above it, each counted up to 6 Å. Positions are those of the precursor and the atoms that hold it, with the vacuum along +z.", "rates": "Rates are by transition-state theory, from each named method's energies on r²SCAN+rVV10's structures, with a value for each temperature. The spread is the range of the methods' logarithms. rev-vdW-DF2 and optB88-vdW are close kin, so their agreement shows little. Gases are ideal, with their translation, rigid rotation, symmetry number and spin. Estimated vibrations come from a rule of ours, which turns a gas's rigid motions into soft vibrations and is fitted to calculated ones, so their prefactors are only typical ones. On 919 calculated states, most of them outside that fit, it misses the free energy's thermal part by 12% on average (about 13-fold in a rate at 280 °C), and by far more with bulky ligands, so it's shifted to match a like calculated state where there is one. For a bulky precursor that is bonded or reacting on an insulator's layer, that shift instead comes from fits of ours to how tightly its structure is held, made on about 4,000 calculated states. With each face left out in turn, they miss those states' thermal part by 5% on average (about threefold in a rate at 250 °C). They're less sure in the most crowded states, and at a top that is no saddle. On a conductor's layer the same fits are used, and are less sure, since they were made on insulators. They're corrected there by half of their mean miss on the clean face, for that precursor or else for others. Every site is taken to cover 0.2 nm², to match the calculated one, to ignore its neighbours and to trap each molecule that strikes it while it's empty. Desorption follows from that by detailed balance. “At once” marks a constant over kT/h, about 10¹³ s⁻¹, where this theory fails and no spread is given. A reaction's rate is how fast an unreacted site is converted for good, if that were its only reaction. A product can fall back until its by-product leaves, or until a further step uses it up, which is assumed to take a second. Only the time that a site spends unreacted is counted, so a rate can exceed that step's. An H atom that splits off an arriving molecule on a metal is assumed not to return. The rate includes the wait for a molecule, so it can't exceed the collisions, and methods that all reach that limit may still differ on the barrier. Tunnelling, other conformers and a weakly bound molecule's free gliding are left out, so the spread isn't the whole error. These are single steps on an ideal face, and not rates of growth."}, "known_errors": ["This method's transition states missed our check against measurements: r²SCAN+rVV10 put 18 of 19, mostly of small molecules on silicon and metals, lower against the gas than experiments do, and was off by 0.38 eV on average (76% of their mean size, or 3.7 decades in a rate at 250 °C), and rev-vdW-DF2 by 0.30 eV (59%). A second check judged r²SCAN+rVV10's mean errors by pass marks that we fixed beforehand. Its measurements are mostly of small molecules, and its desorptions mostly of weakly bound ones, near 200 K. The 55 free-energy barriers to desorption from metals were 22% off, mostly too high, which passes, but is no better than guessing one value for all (rev-vdW-DF2 was 30% off, mostly too low, and misses). Without Au and Ag r²SCAN+rVV10's error is 32%, which would miss. The 31 on bare oxides and graphite were 18% off, which passes (rev-vdW-DF2 was 29% off, and misses). The 20 prefactors of desorption were 1.5 decades off, mostly too high, which only just passes, but is no better than guessing one value for all. The 16 free-energy barriers to a first reaction on metals were 26% off, mostly too low, which misses (rev-vdW-DF2 was 26% off, mostly too low, and misses). The 14 free-energy barriers to a layer's decomposition on metals were 51% off, mostly too high, which misses, and is no better than guessing one value for all (rev-vdW-DF2 was 50% off, and misses). The worst was four times too high, in a perfect layer that left its fragments no free site, and 3 more layers gave no value. The 10 chances that a precursor reacts at a collision were 4.2 decades off, too high in 8, which misses, and is no better than guessing one value for all (rev-vdW-DF2 was 4.0 decades off, too high in 8, and misses). About half of those references are our estimates from the dose that saturates a face, whereas the calculation is for its best site. The 12 chances that H₂ or CH₄ reacts at a collision with a metal were 1.6 decades off, too high in 12, which passes (rev-vdW-DF2 was 1.0 decades off, too high in 10, and passes). The 43 full layers' densities were 27% off, which misses. On metals the outcome was right for 42 of 43 molecules that react on heating, and 18 of 27 that leave whole, which misses. Another 5 of its slowest cases hadn't ended. No rate was checked for a precursor of Mo, Ru or Hf, on a native oxide, or for any precursor on a layer.", "The layer is one packing in a small periodic cell, on an ideal slab, and a missing molecule repeats in every cell. A real layer has a range of gaps, and boundaries and dirt, and can spread aside to make room. A co-reactant can also change it, as by hydrolysing a silane's remaining ligands. So these numbers don't say whether a real film grows. No barrier in a layer has been checked against a measurement.", "Forty cases on layers were searched again, from another seed and with twice the effort. In r²SCAN+rVV10, 76 bound states moved by 0.06 eV on average (5% of the binding), and three were lower by 0.2 to 0.9 eV. 126 reactions' tops moved by 0.15 eV (13% of their mean distance from the gas's level): 12 were lower by 0.2 to 1.3 eV, and 14 higher by 0.2 to 1.0. So the fastest rate at 250 °C moved over a hundredfold on 17 of 75 faces. Both searches share their potentials and their rules for sites, and can miss the same path.", "Outside the rates, energies are electronic ones, extrapolated to no smearing, with no zero-point, thermal or entropy terms and no spin–orbit coupling. They hold for this slab and coverage, and the slab's size wasn't varied for this case.", "These are calculated steps on ideal slabs, and no forecast of whether or where a film grows, even where the methods agree. A rule that we built on such steps called 22 of 50 published cases of selective deposition rightly (44%), where always saying “no selectivity” gets 25."], "doubts": ["Some of these results are doubtful; see the notes after them."], "on_the_full_layer": {"the_layer_alone": {"room_above_the_roomiest_site_Å": 4.0, "moments_muB": {"cell": 3.56}, "work_function_eV": 3.41, "cell's_moment_by_method_muB": {"r²SCAN+rVV10": 3.6, "rev-vdW-DF2": 0.0, "optB88-vdW": 0.0}, "dipole_e_Å": 1.01}, "binding": {"value": {"quantity": "adsorption energy of the whole precursor, which is negative where it binds", "eV": {"r²SCAN+rVV10": -0.8, "optB88-vdW": -0.92, "rev-vdW-DF2": -0.66}, "agreement": "The slab's 3 methods with dispersion agree on the sign, and span 0.26 eV, or 32% of r²SCAN+rVV10's value."}, "held_by": "no bond or hydrogen bond, going by distances", "shortest_distances_Å": {"its O to an inhibitor's H": 2.54}, "height_of_its_Ru_above_the_undisturbed_layer's_highest_heavy_atom_Å": 1.2, "bader_charge_of_the_bound_molecule_e": -0.04, "notes": ["In optB88-vdW the atoms' moments differ much from r²SCAN+rVV10's in the bound precursor and the layer alone.", "In rev-vdW-DF2 the atoms' moments differ much from r²SCAN+rVV10's in the bound precursor and the layer alone."]}, "reactions": [{"sort": "scission of one of its C–H bonds", "equation": "Ru(tmm)(CO)₃ → C₇H₅O₃Ru* + H*, by C–H scission", "outcome": "DFT converged a saddle, which in the learned potential leads from the whole precursor to the products. On the way in between the inhibitors, the potential found no hump that lay above both its own top of the reaction and a level 1.1 eV under the gas.", "values": [{"quantity": "energy of the saddle, from the layer and the gas apart", "eV": {"r²SCAN+rVV10": 0.38, "optB88-vdW": 0.38, "rev-vdW-DF2": 0.56}, "agreement": "The slab's 3 methods with dispersion agree on the sign, and span 0.18 eV, or 47% of r²SCAN+rVV10's value."}, {"quantity": "barrier, from the bound precursor to the saddle", "eV": {"r²SCAN+rVV10": 1.18, "optB88-vdW": 1.3, "rev-vdW-DF2": 1.22}, "agreement": "The slab's 3 methods with dispersion span 0.12 eV, or 10% of r²SCAN+rVV10's value."}, {"quantity": "that top less the same reaction's on the clean face, each from its own reactants apart, in its own cell and at its own best site, which needn't be the same one", "eV": {"r²SCAN+rVV10": 3.9, "optB88-vdW": 3.03, "rev-vdW-DF2": 3.43}, "agreement": "The slab's 3 methods with dispersion agree on the sign, and span 0.87 eV, or 22% of r²SCAN+rVV10's value."}, {"quantity": "reaction energy with all the products on the surface, from the layer and the gas apart", "eV": {"r²SCAN+rVV10": -0.13, "optB88-vdW": -0.13, "rev-vdW-DF2": 0.08}, "agreement": "The slab's 3 methods with dispersion disagree on the sign, and span 0.21 eV, or 162% of r²SCAN+rVV10's value."}], "notes": ["In optB88-vdW the atoms' moments differ much from r²SCAN+rVV10's in the reaction's top, the products on the surface and the layer alone.", "In rev-vdW-DF2 the atoms' moments differ much from r²SCAN+rVV10's in the reaction's top, the products on the surface and the layer alone."], "states": [{"state": "the reaction's top", "energy_eV": 0.38, "lengths_Å": {"C108–H113": 1.61, "H113–Rh57": 1.65, "C108–Rh57": 2.0}, "height_of_its_Ru_above_the_undisturbed_layer's_highest_heavy_atom_Å": 0.3, "bonded_neighbours_Å": {"Rh57": "H113 1.65, C108 2.00, 9 Rh at 2.70 to 2.92", "C108": "H112 1.10, C109 1.41, Rh57 2.00", "H113": "Rh57 1.65"}, "bader_charges_e": {"Rh57": 0.08, "C108": -0.19, "H113": -0.01}, "moments_muB": {"cell": 4.68, "Rh57": -0.08, "C108": 0.0, "H113": 0.0}, "work_function_eV": 4.38, "dipole_e_Å": 0.47}, {"state": "the products on the surface", "energy_eV": -0.13, "lengths_Å": {"C108–H113": 2.64, "H113–Rh57": 1.82, "C108–Rh57": 1.95}, "height_of_its_Ru_above_the_undisturbed_layer's_highest_heavy_atom_Å": 0.3, "bonded_neighbours_Å": {"Rh57": "H113 1.82, C108 1.95, 9 Rh at 2.66 to 3.03", "C108": "H112 1.10, C109 1.41, Rh57 1.95", "H113": "Rh61 1.81, Rh57 1.82, Rh62 1.83"}, "bader_charges_e": {"Rh57": 0.15, "C108": -0.19, "H113": -0.16}, "moments_muB": {"cell": 4.71, "Rh57": -0.09, "C108": 0.0, "H113": 0.0}, "work_function_eV": 4.59, "dipole_e_Å": 0.36}], "positions_Å": {"the reaction's top": "Rh57 5.34 6.19 12.82; Ru107 6.11 6.13 17.63; C108 4.97 5.91 14.76; C109 4.93 6.77 15.87; C110 5.88 7.80 16.21; C111 4.08 6.46 17.01; H112 4.47 4.95 14.93; H113 6.41 5.90 14.03; H114 5.52 8.68 16.73; H115 6.69 7.98 15.52; H116 3.63 7.31 17.51; H117 3.42 5.59 16.94; C118 8.00 6.05 17.94; O119 9.08 6.06 18.34; C120 5.69 4.47 18.52; O121 5.35 3.57 19.14; C122 5.83 7.23 19.11; O123 5.63 7.92 20.00"}}], "not_searched": ["No attack on the inhibitor was searched, since none of the usual sorts suits it and this precursor.", "The clean face's reaction Ru(tmm)(CO)₃ → Ru(tmm)(CO)₂* + CO* wasn't searched here."], "rates": {"celsius": [150, 250, 350], "gas_pressure_Pa": 10, "log10_collisions_with_a_site_per_second": [4.2, 4.2, 4.1], "the_whole_molecule": {"vibrations": "estimated", "entropy_of_adsorption_J_per_mol_K_at_250_C_and_1_bar": -184, "desorption": {"log10_prefactor_per_second_at_250_C": 17.6, "arrhenius_activation_energy_eV_at_250_C": {"r²SCAN+rVV10": 0.69, "rev-vdW-DF2": 0.55, "optB88-vdW": 0.81}, "log10_rate_constant_per_second": {"r²SCAN+rVV10": [9.3, 10.9, 12.0], "rev-vdW-DF2": [11.0, 12.3, "at once"], "optB88-vdW": [7.9, 9.8, 11.0], "spread": [3.1, 2.5, null]}}, "log10_share_of_sites_taken_if_it_did_not_react": {"r²SCAN+rVV10": [-5.1, -6.8, -7.8], "rev-vdW-DF2": [-6.8, -8.1, -9.0], "optB88-vdW": [-3.7, -5.6, -6.9], "spread": [3.1, 2.5, 2.1]}}, "reactions": [{"equation": "Ru(tmm)(CO)₃ → C₇H₅O₃Ru* + H*, by C–H scission", "note": "By r²SCAN+rVV10 at 150 °C its H could return within a second, so its rate holds only if that H is carried off.", "vibrations": "estimated", "over_its_transition_state_from_the_bound_molecule": {"log10_prefactor_per_second_at_250_C": 12.2, "arrhenius_activation_energy_eV_at_250_C": {"r²SCAN+rVV10": 0.99, "rev-vdW-DF2": 1.04, "optB88-vdW": 1.12}, "log10_rate_constant_per_second": {"r²SCAN+rVV10": [0.4, 2.7, 4.2], "rev-vdW-DF2": [-0.1, 2.2, 3.8], "optB88-vdW": [-1.1, 1.5, 3.2], "spread": [1.5, 1.2, 1.0]}}, "log10_reverse_rate_constant_per_second": {"r²SCAN+rVV10": [7.0, 8.1, 8.9], "rev-vdW-DF2": [7.3, 8.4, 9.1], "optB88-vdW": [7.1, 8.1, 8.9], "spread": [0.3, 0.3, 0.2]}, "log10_chance_that_a_colliding_molecule_reacts_before_it_leaves": {"r²SCAN+rVV10": [-8.9, -8.3, -7.8], "rev-vdW-DF2": [-11.1, -10.1, -9.3], "optB88-vdW": [-9.0, -8.3, -7.8], "spread": [2.2, 1.8, 1.5]}, "log10_rate_per_site_per_second": {"r²SCAN+rVV10": [-4.7, -4.1, -3.6], "rev-vdW-DF2": [-6.9, -5.9, -5.1], "optB88-vdW": [-4.7, -4.1, -3.7], "spread": [2.2, 1.8, 1.5]}}]}}, "on_the_layer_with_one_molecule_missing": {"the_layer_alone": {"room_above_the_roomiest_site_Å": 4.4, "moments_muB": {"cell": 2.03}, "work_function_eV": 3.9, "cell's_moment_by_method_muB": {"r²SCAN+rVV10": 2.0, "rev-vdW-DF2": 0.0, "optB88-vdW": 0.0}, "dipole_e_Å": 0.74}, "binding": {"doubts": ["Some of these results are doubtful; see the notes after them."], "value": {"quantity": "adsorption energy of the whole precursor, which is negative where it binds", "eV": {"r²SCAN+rVV10": -3.48, "optB88-vdW": -2.73, "rev-vdW-DF2": -2.84}, "agreement": "The slab's 3 methods with dispersion agree on the sign, and span 0.75 eV, or 22% of r²SCAN+rVV10's value."}, "held_by": "bonding of its C to the face's Rh, bonding of its Ru to the face's Rh and bonding of its O to the face's Rh", "shortest_distances_Å": {"its C to the face's Rh": 1.99}, "height_of_its_Ru_above_the_undisturbed_layer's_highest_heavy_atom_Å": -2.4, "bader_charge_of_the_bound_molecule_e": -0.96, "notes": ["In optB88-vdW the atoms' moments differ much from r²SCAN+rVV10's in the bound precursor and the layer alone.", "In rev-vdW-DF2 the atoms' moments differ much from r²SCAN+rVV10's in the bound precursor and the layer alone."], "notes_on_the_results": {"doubts": ["The bound precursor comes within 2.4 Å of its periodic image, so its energy includes that contact.", "The search moved inhibitors by up to 1.8 Å across the face, and the energies include that. No barrier to those moves was calculated, so the layer may block more than this shows."]}}, "reactions": [{"sort": "scission of one of its C–H bonds", "equation": "Ru(tmm)(CO)₃ → C₇H₅O₃Ru* + H*, by C–H scission", "outcome": "DFT converged a saddle, which in the learned potential leads from the whole precursor to the products. On the way in between the inhibitors, the potential found no hump that lay above both its own top of the reaction and a level 1.1 eV under the gas.", "values": [{"quantity": "energy of the saddle, from the layer and the gas apart", "eV": {"r²SCAN+rVV10": -2.91, "optB88-vdW": -2.24, "rev-vdW-DF2": -2.38}, "agreement": "The slab's 3 methods with dispersion agree on the sign, and span 0.67 eV, or 23% of r²SCAN+rVV10's value."}, {"quantity": "barrier, from the bound precursor to the saddle", "eV": {"r²SCAN+rVV10": 0.57, "optB88-vdW": 0.49, "rev-vdW-DF2": 0.46}, "agreement": "The slab's 3 methods with dispersion span 0.11 eV, or 19% of r²SCAN+rVV10's value."}, {"quantity": "that top less the same reaction's on the clean face, each from its own reactants apart, in its own cell and at its own best site, which needn't be the same one", "eV": {"r²SCAN+rVV10": 0.61, "optB88-vdW": 0.41, "rev-vdW-DF2": 0.49}, "agreement": "The slab's 3 methods with dispersion agree on the sign, and span 0.20 eV, or 33% of r²SCAN+rVV10's value."}, {"quantity": "reaction energy with all the products on the surface, from the layer and the gas apart", "eV": {"r²SCAN+rVV10": -3.53, "optB88-vdW": -2.83, "rev-vdW-DF2": -2.97}, "agreement": "The slab's 3 methods with dispersion agree on the sign, and span 0.70 eV, or 20% of r²SCAN+rVV10's value."}], "notes": ["In optB88-vdW the atoms' moments differ much from r²SCAN+rVV10's in the reaction's top, the products on the surface and the layer alone.", "In rev-vdW-DF2 the atoms' moments differ much from r²SCAN+rVV10's in the reaction's top, the products on the surface and the layer alone."], "states": [{"state": "the reaction's top", "energy_eV": -2.91, "lengths_Å": {"C87–H91": 1.54, "H91–Rh53": 1.6, "C87–Rh53": 2.02}, "height_of_its_Ru_above_the_undisturbed_layer's_highest_heavy_atom_Å": -2.5, "bonded_neighbours_Å": {"Rh53": "H91 1.60, C87 2.02, 9 Rh at 2.62 to 2.78", "C87": "H92 1.09, C88 1.43, Rh53 2.02, Rh54 2.14", "H91": "Rh53 1.60"}, "bader_charges_e": {"Rh53": 0.06, "C87": -0.23, "H91": 0.02}, "moments_muB": {"cell": 5.64, "Rh53": -0.06, "C87": 0.0, "H91": 0.0}, "work_function_eV": 4.29, "dipole_e_Å": 0.51}, {"state": "the products on the surface", "energy_eV": -3.53, "lengths_Å": {"C87–H91": 2.82, "H91–Rh53": 1.79, "C87–Rh53": 1.98}, "height_of_its_Ru_above_the_undisturbed_layer's_highest_heavy_atom_Å": -2.5, "bonded_neighbours_Å": {"Rh53": "H91 1.79, C87 1.98, 9 Rh at 2.65 to 2.73", "C87": "H92 1.10, C88 1.43, Rh53 1.98, Rh54 2.10", "H91": "Rh53 1.79, Rh57 1.83, Rh56 1.88"}, "bader_charges_e": {"Rh53": 0.14, "C87": -0.25, "H91": -0.17}, "moments_muB": {"cell": 5.54, "Rh53": -0.09, "C87": 0.0, "H91": 0.0}, "work_function_eV": 4.35, "dipole_e_Å": 0.48}], "positions_Å": {"the reaction's top": "Rh50 -1.40 8.47 12.66; Rh53 2.71 6.17 12.61; Rh54 1.35 8.50 12.73; Rh55 0.01 10.88 12.56; Rh58 4.02 8.55 12.57; Ru86 -0.10 9.50 14.88; C87 1.81 7.02 14.20; C88 2.33 8.17 14.89; C89 1.56 8.72 15.99; C90 3.72 8.56 14.63; H91 2.95 5.99 14.18; H92 1.00 6.51 14.72; H93 2.08 9.48 16.58; H94 1.13 7.96 16.64; H95 4.00 9.49 15.11; H96 4.41 7.76 14.94; C97 -0.80 9.93 16.54; O98 -1.28 10.23 17.55; C99 -1.81 8.46 14.57; O100 -2.68 8.05 15.27; C101 -0.49 11.38 14.38; O102 -0.86 12.40 14.89"}}], "not_searched": ["No further reaction was searched, since in the learned potential the precursor reacts freely with the face itself."], "note_on_the_rates": "The bound precursor hardly leaves at these temperatures, so its metal is taken up however slowly it then reacts.", "rates": {"celsius": [150, 250, 350], "gas_pressure_Pa": 10, "log10_collisions_with_a_site_per_second": [4.2, 4.2, 4.1], "the_whole_molecule": {"vibrations": "estimated", "entropy_of_adsorption_J_per_mol_K_at_250_C_and_1_bar": -208, "desorption": {"log10_prefactor_per_second_at_250_C": 18.8, "arrhenius_activation_energy_eV_at_250_C": {"r²SCAN+rVV10": 3.43, "rev-vdW-DF2": 2.79, "optB88-vdW": 2.68}, "log10_rate_constant_per_second": {"r²SCAN+rVV10": [-22.1, -14.2, -8.9], "rev-vdW-DF2": [-14.5, -8.1, -3.8], "optB88-vdW": [-13.1, -7.0, -2.9], "spread": [9.0, 7.2, 6.0]}}, "log10_share_of_sites_taken_if_it_did_not_react": {"r²SCAN+rVV10": [0.0, 0.0, 0.0], "rev-vdW-DF2": [0.0, 0.0, 0.0], "optB88-vdW": [0.0, 0.0, 0.0], "spread": [0.0, 0.0, 0.0]}}, "reactions": [{"equation": "Ru(tmm)(CO)₃ → C₇H₅O₃Ru* + H*, by C–H scission", "note": "By r²SCAN+rVV10 at 150 °C its H could return within a second, so its rate holds only if that H is carried off.", "vibrations": "estimated", "over_its_transition_state_from_the_bound_molecule": {"log10_prefactor_per_second_at_250_C": 12.5, "arrhenius_activation_energy_eV_at_250_C": {"r²SCAN+rVV10": 0.45, "rev-vdW-DF2": 0.35, "optB88-vdW": 0.37}, "log10_rate_constant_per_second": {"r²SCAN+rVV10": [7.1, 8.1, 8.8], "rev-vdW-DF2": [8.4, 9.2, 9.7], "optB88-vdW": [8.1, 8.9, 9.5], "spread": [1.3, 1.1, 0.9]}}, "log10_reverse_rate_constant_per_second": {"r²SCAN+rVV10": [5.6, 7.0, 7.9], "rev-vdW-DF2": [5.9, 7.2, 8.0], "optB88-vdW": [6.0, 7.2, 8.1], "spread": [0.4, 0.2, 0.2]}, "log10_chance_that_a_colliding_molecule_reacts_before_it_leaves": {"r²SCAN+rVV10": [0.0, 0.0, 0.0], "rev-vdW-DF2": [0.0, 0.0, 0.0], "optB88-vdW": [0.0, 0.0, 0.0], "spread": [0.0, 0.0, 0.0]}, "log10_rate_per_site_per_second": {"r²SCAN+rVV10": [4.2, 4.2, 4.1], "rev-vdW-DF2": [4.2, 4.2, 4.1], "optB88-vdW": [4.2, 4.2, 4.1], "spread": [0.0, 0.0, 0.0]}}]}}, "notes_on_the_results": {"doubts": ["In r²SCAN+rVV10 this slab is slightly lower with weak magnetic moments, which are probably an artefact of the functional."]}, "run_times": ["annealing of the layer with the learned potential PET-MAD and D3(BJ), 2 runs (85 to 106 atoms): 154 to 238 s each on 16 vCPUs (AMD EPYC, Intel Xeon).", "search for the precursor's poses on the layer with the learned potential PET-MAD and D3(BJ), 2 runs (102 to 123 atoms): 423 to 721 s each on 16 vCPUs (AMD EPYC, Intel Xeon).", "search for the precursor's reaction in the layer with the learned potential PET-MAD and D3(BJ), 2 runs (102 to 123 atoms): 1,614 to 2,413 s each on 16 vCPUs (AMD EPYC).", "r²SCAN+rVV10 relaxation of a molecule in the DFT code, with the learned potential PET-MAD choosing the steps (17 atoms): 42 s on 8 vCPUs (AMD EPYC).", "r²SCAN+rVV10 single point of a molecule in the DFT code, with a search for lower electronic states (17 atoms): 45 s on 8 vCPUs (AMD EPYC).", "r²SCAN+rVV10 relaxation, with the learned potential PET-MAD choosing the steps, 11 runs (85 to 123 atoms): 370 to 1,743 s each on 16 vCPUs (AMD EPYC, Intel Xeon).", "anneals by molecular dynamics, and relaxations with a learned potential, and not DFT, 5 runs (102 to 123 atoms): 132 to 221 s each on one shared H100.", "r²SCAN+rVV10 single point, with a search for lower electronic states, 8 runs (85 to 123 atoms): 369 to 1,074 s each on 16 vCPUs (AMD EPYC, Intel Xeon).", "r²SCAN+rVV10 search for a saddle in the DFT code, with the learned potential PET-MAD choosing the steps, 3 runs (102 to 123 atoms): 833 to 1,552 s each on 16 vCPUs (AMD EPYC, Intel Xeon).", "rev-vdW-DF2 single point, with a search for lower electronic states, 8 runs (85 to 123 atoms): 176 to 570 s each on 16 vCPUs (AMD EPYC, Intel Xeon).", "optB88-vdW single point, with a search for lower electronic states, 8 runs (85 to 123 atoms): 180 to 441 s each on 16 vCPUs (AMD EPYC, Intel Xeon).", "rev-vdW-DF2 single point of a molecule in the DFT code, with a search for lower electronic states (17 atoms): 36 s on 8 vCPUs (AMD EPYC).", "optB88-vdW single point of a molecule in the DFT code, with a search for lower electronic states (17 atoms): 38 s on 8 vCPUs (AMD EPYC)."]}